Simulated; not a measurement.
{"title": "Ca dissolved in Ta", "series": ["Ca in elemental metals, on the host's site", "Guests in Ta, on the host's site"], "method": "Plane-wave PAW DFT in our DFT code, in a neutral periodic cell of the ideal crystal, of fixed size, at 0 K, with no zero-point energy or spin–orbit coupling. The learned potential PET-OMat-S 1.0 proposed starting structures, and gives none of the values. r²SCAN relaxed them with quicker settings: a 2×2×2 k-mesh, a smearing of 0.2 eV, coarser grids, larger cores for a host's late metals, and plane waves that fade out around 390 eV. r²SCAN's energies are single points at those structures, on a 5×5×5 mesh (interpolated from a coarser one) with that cutoff at 390 eV and a search for lower electronic and magnetic states, and are extrapolated from a smearing of 0.1 eV to none. PBEsol, RPBE and optB86b-vdW gave single points on the coarse mesh, with spin only where r²SCAN has moments and with those structures stretched to each one's own lattice, and take r²SCAN's correction for the mesh. Tantalum has 13 valence electrons.", "definitions": "A solution energy is that of putting one guest atom in the crystal, and is positive where that costs energy. The guest comes from face-centred cubic Ca. A removed host atom joins the host. A relaxation volume is by how much the defect would swell a free crystal, from the cell's pressure. The strain energy is roughly what that swelling would take off the solution energy, and hasn't been taken off. A route's highest saddle includes the making of any vacancy, and so is its activation energy in equilibrium, along its easiest direction. Routes and sites that aren't listed aren't compared, and may be lower.", "known_errors": "These solution energies haven't been checked against measurements. In metals, solutes' activation energies by vacancies were on average 6% off the measured ones, and their differences 74%. That misses our mark for the differences. In tests, a final mesh 1.6 times as dense moved 9 solution energies by 0.03 eV on average (0.9% of their size, and 0.06 eV at most). Cells of twice the size moved 15 solution energies by 0.05 eV on average (1.4% of their size, and 0.19 eV at most). VASP in our DFT code's place moved 9 solution energies by 0.01 eV on average (0.3% of their size, and 0.03 eV at most).", "doubts": ["Some of these results are doubtful; see the notes after them."], "host": {"name": "Ta", "structure": "body-centred cubic", "space_group": "Im-3m (229)", "r²SCAN lattice constants, Å": [3.305, 3.305, 3.305], "r²SCAN bulk modulus, GPa": 201, "supercell": "108 sites, at least 14.02 Å from their images"}, "sites": {"on the Ta site": {"solution energy, eV": {"r²SCAN": 3.27, "PBEsol": 3.15, "RPBE": 3.15, "optB86b-vdW": 3.0}, "agreement": "r²SCAN, PBEsol, RPBE and optB86b-vdW put it from 3.00 to 3.27 eV, a spread of 8% of r²SCAN's value.", "in r²SCAN": {"guest's nearest atoms' distances, Å": {"Ta": [2.99, 2.99, 3.0, 3.0, 3.0, 3.0, 3.0, 3.0, 3.34, 3.34, 3.34, 3.34, 3.34, 3.34]}, "guest's Bader charge, e": 1.11, "guest's Bader volume, Å³": 11.7, "guest's moment, μB": 0.0, "relaxation volume, Å³": 8.9, "those distances in the perfect crystal, Å": {"Ta": [2.86, 2.86, 2.86, 2.86, 2.86, 2.86, 2.86, 2.86, 3.31, 3.31, 3.31, 3.31, 3.31, 3.31]}, "guest's distance from the site, Å": 0.0, "largest move of a host atom, Å": 0.13, "strain energy of the fixed cell, eV": 0.03, "atoms around the guest (x y z from it, Å)": "Ta 1.73 -1.73 1.73; Ta 1.73 1.73 1.73; Ta -1.72 1.73 1.73; Ta -1.73 -1.73 1.73; Ta -1.73 -1.73 -1.73; Ta -1.73 1.73 -1.73; Ta 1.73 -1.73 -1.73; Ta 1.73 1.73 -1.73; Ta 0.00 0.00 3.34; Ta 0.00 -3.34 0.00; Ta -3.34 0.00 0.00; Ta 0.00 3.34 0.00; Ta 3.34 0.00 0.00; Ta 0.00 0.00 -3.34"}}}, "compared": {"each route's highest saddle over the guest on its lowest site, eV": {"by vacancies": {"r²SCAN": 3.09, "PBEsol": 3.19, "RPBE": 2.87, "optB86b-vdW": 3.12}}}, "notes_on_the_results": {"doubts": ["In r²SCAN the guest and a vacancy on the Ta sites still attract by 0.26 eV when 4.67 Å apart. If that comes from the cell's size, that site's solution, binding and activation energies are off by up to as much.", "The route by vacancies has doubts, which its own record lists."]}, "run_times": ["r²SCAN relaxation of the perfect supercell, in our DFT code (108 atoms): 93 s on 16 vCPUs (AMD EPYC).", "r²SCAN single points at the full cutoff, on the fine mesh with a search for lower electronic states, and on the coarse mesh, in our DFT code (108 atoms): 811 s on 16 vCPUs (AMD EPYC).", "single points in PBEsol, RPBE, optB86b-vdW, in our DFT code (108 atoms): 147 s on 8 vCPUs (AMD EPYC).", "relaxations of a reference crystal or molecule in each functional, in our DFT code, 4 runs (1 to 4 atoms): 5 to 15 s each on 8 vCPUs (AMD EPYC, Intel Xeon 6975P-C).", "a search for single sites' forms with the learned potential PET-OMat-S 1.0, which only proposes structures (108 atoms): 53 s on 4 vCPUs (AMD EPYC).", "r²SCAN relaxations of one site, in our DFT code (108 atoms): 371 s on 8 vCPUs (Intel Xeon Platinum 8259CL).", "r²SCAN single points at the full cutoff, on the fine mesh with a search for lower electronic states, and on the coarse mesh, in our DFT code (108 atoms): 38 s on one H100.", "single points in PBEsol, RPBE, optB86b-vdW, in our DFT code (108 atoms): 10 s on one H100."]}